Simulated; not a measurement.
{"formula": "La2ScMg3", "space_group": "P4/mmm", "property": "a calculation that gave no result", "of": {"calculation": "magnetocrystalline anisotropy", "settings": {"functional": "r2SCAN", "self-consistent": false}}, "method": {"name": "magnetocrystalline anisotropy, for the crystal as relaxed in r²SCAN", "program": "dft"}, "caution": "The crystal's structure or ground state is in some doubt; see the notes after the results.", "structure": {"cell": {"a": 3.671, "c": 12.726}, "sites": [["La", "2g", 0, 0, 0.3166], ["Sc", "1a", 0, 0, 0], ["Mg", "1d", 0.5, 0.5, 0.5], ["Mg", "2h", 0.5, 0.5, 0.1357]], "relaxed_in": "r²SCAN", "starting_structure": "a calculated one from the Alexandria database"}, "ground_state": {"method": "r²SCAN", "program": "dft", "energy_above_hull_meV_per_atom": 45, "magnetic_order": "antiferromagnetic", "kind_of_order_is_decided_in_this_method": false}, "notes_on_the_results": {"notes": ["The anisotropy is not settled, since the spins' response to spin–orbit coupling could not be solved.", "The remaining notes are on the crystal's structure and ground state.", "The magnetic order is undecided, since the lowest states are too close to rank with confidence. DFT often gives a metal weak moments that the real one lacks, so this one's may not be real."]}, "run_times": {"this_calculation": ["r²SCAN single point with force-theorem magnetic anisotropy, stopped by an error (12 atoms, 98 k-points, spin-polarised): 41 s on 16 vCPUs (AMD EPYC)."]}}